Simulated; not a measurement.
{"formula": "CaMg4Rh", "space_group": "Pmma", "property": "optical response and colour of a metal", "method": {"name": "r²SCAN", "program": "dft", "known_error": "In our tests on 21 metals, its reflectance near 633 nm missed the measured one by 4 percentage points in the median, but by 19 to 28 in copper, TiN and AuAl₂, and in an earlier test by 38 in VN."}, "notes": ["The spectrum is that of independent particles, without local fields or spin–orbit coupling. The free electrons' damping isn't calculated, but taken as 0.1 eV. The transitions between bands are smeared by 0.1 eV, and their lifetimes, which would smooth peaks and dips, are left out.", "A reflectance is a flat surface's at normal incidence, and the colour is that of its mirror reflection in daylight. They and ε are means over polarisations. The film is free-standing and has that mean ε, and the sunlight is AM1.5G. The sphere is far smaller than the wavelength, and a value for a range is a mean over photon energy. The dip is the lowest clear local minimum from 390 to 750 nm, and its place is only rough.", "The lowest plasmon is taken as the first energy at which ε₁ rises through zero with an ε₂ under 2, or under 5 if that zero is sharp. The strongest peak of energy loss can lie far higher. Over 8 eV ε₁ often grazes zero, so the plasmon can be many eV wide, and another zero could have counted. Its energy hasn't been tested against measurement."], "values": {"unscreened_plasma_energy_of_free_electrons_eV": 4.27, "least_unscreened_plasma_energy_over_polarisations_eV": 3.78, "polarisation_of_plasmon_and_onset": "along a", "lowest_plasmon_eV": 10.08, "interband_onset_eV": null, "reflectance_percent": {"450 nm": 60, "550 nm": 57, "633 nm": 66, "650 nm": 69}, "permittivity_at_633_nm": {"ε1": -8.8, "ε2": 8.7}, "dip_in_reflectance": {"wavelength_nm": 560, "reflectance_percent": 57}, "interband_ε2": {"0.5 eV": 110, "0.75 eV": 61, "1 eV": 37, "1.25 eV": 20, "1.5 eV": 13, "2 eV": 8.5, "3 eV": 6.9, "5 eV": 3.1}, "plasmonic_quality_−ε1/ε2_at_633_nm": 1.0, "colour_CIELAB": {"L*": 81, "a*": 4, "b*": -1, "C*": 4}, "sunlight_absorbed_by_an_opaque_piece_percent": 28, "daylight_through_a_10_nm_film_percent": 38, "width_of_hyperbolic_range_eV": 0.0, "absorption_of_a_small_sphere_in_water_um2_per_um3": {"400 to 700 nm": 26, "700 to 1350 nm": 4.1}, "mean_interband_ε2_from_800_to_2500_nm": 42}, "structure": {"cell": {"a": 8.676, "b": 4.233, "c": 7.518}, "sites": [["Ca", "2e", 0.25, 0, 0.4074], ["Mg", "2a", 0, 0, 0], ["Mg", "2f", 0.25, 0.5, 0.0379], ["Mg", "4j", 0.0707, 0.5, 0.7005], ["Rh", "2e", 0.25, 0, 0.8023]], "relaxed_in": "r²SCAN", "starting_structure": "a calculated one from the Alexandria database"}, "ground_state": {"method": "r²SCAN", "program": "dft", "energy_above_hull_meV_per_atom": 16, "magnetic_order": "none"}, "notes_on_the_results": {"notes": ["The free electrons' plasma energy is 4.27 eV (4.6 along a, 4.4 along b and 3.8 along c). The plasmon is given for light polarised along a, where the crystal conducts best. With the transitions between bands, the lowest plasmon lies at 10.08 eV, where that polarisation's ε₁ rises through zero and ε₂, with the free electrons' part, is 0.61.", "For light polarised along a, the ε₂ of the transitions between bands is already over 1 at 0.3 eV, the lowest energy that is looked at, so no onset is given. A clear window, in which it stays under 1 just above the plasmon, is looked for only where the plasmon lies under 5 eV.", "At 633 nm, depending on the polarisation, it reflects 62% along a, 71% along b and 66% along c, a contrast of 8 points by the unrounded values.", "The absorption of a small sphere of it in water has no strong, clear peak between 0.5 and 5 eV, but rises to 162 μm² per μm³ by 5 eV. The sphere's plasmon needs ε₁ near −3.5 and a small ε₂."]}, "run_times": {"this_property": ["r²SCAN single point with independent-particle optics (12 atoms, 224 k-points, 98 empty bands, k·p interpolation between the k-points): 56 min on 4 vCPUs (AMD EPYC)."]}}